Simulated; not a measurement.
{"formula": "Bi2PtIrO8", "space_group": "P2/m", "property": "plasma frequency and Fermi velocity", "method": {"name": "r²SCAN", "program": "The DFT code and BoltzTraP2 26.3.1", "known_error": "In our tests on 28 metals, its plasma frequencies missed the measured ones by 13% in the median and were mostly too high, most of all in the magnets Fe and FeSn, at 1.7 and 2.6 times the measured."}, "notes": ["BoltzTraP2 interpolated the bands from 1373 irreducible k-points. The sums over the Fermi surface are at 300 K, without spin–orbit coupling. The plasma frequency is Drude's, unscreened. All electrons are taken to have one mean free path λ, which isn't calculated. Correlations that make electrons heavier are left out.", "These are the figures of the magnetic order that is given, and can change much with that order.", "The remaining notes are on the crystal's structure and ground state.", "Without a U, r²SCAN can turn an insulating oxide or halide with moments into a metal.", "The magnetic orders were compared without spin–orbit coupling, which is strong on Ir, and can change which is lowest.", "r²SCAN can give a metal moments that are too large, or that the real one lacks, and can choose the wrong order."], "values": {"plasma_frequency_eV": 2.65, "rms_fermi_velocity_1e5_m_per_s": 4.72, "resistivity_times_mean_free_path_1e-16_ohm_m2": 34.7, "lowest_plasma_frequency_eV": 0.85, "highest_plasma_frequency_eV": 4.03, "resistivity_times_mean_free_path_along_best_axis_1e-16_ohm_m2": 15.8, "resistivity_times_mean_free_path_along_worst_axis_1e-16_ohm_m2": 255}, "structure": {"cell": {"a": 4.864, "b": 6.625, "c": 4.934, "beta": 90.96}, "sites": [["Bi", "2i", 0, 0.2484, 0], ["Pt", "1g", 0.5, 0, 0.5], ["Ir", "1h", 0.5, 0.5, 0.5], ["O", "2m", 0.226, 0, 0.1956], ["O", "2n", 0.2472, 0.5, 0.2047], ["O", "4o", 0.3125, 0.2533, 0.6527]], "relaxed_in": "r²SCAN", "starting_structure": "a calculated one from the Alexandria database"}, "ground_state": {"method": "r²SCAN", "program": "dft", "energy_above_hull_meV_per_atom": 124, "magnetic_order": "antiferromagnetic"}, "notes_on_the_results": {"notes": ["The plasma frequency is 4.03 eV along [101], 2.03 along b and 0.85 along [10−1], with a root mean square of 2.65. On their own k-mesh, these sums have 0.16 states per eV and atom at the Fermi level.", "The resistivity times λ is 15.8 × 10⁻¹⁶ Ω m² along [101], 51.6 along b and 255 along [10−1], with a harmonic mean of 34.7."]}, "run_times": {"this_property": ["r²SCAN single point with band energies, 9 runs (24 atoms, 288 k-points, spin-polarised): from 37 s (bands at 75 k-points) to 3.3 min (bands at 457 k-points) on 16 vCPUs, summing to 17 min.", "BoltzTraP2, band interpolation and Boltzmann transport, 4 runs (24 atoms, 10 bands): from 4 s (214 irreducible k-points) to 15 s (1,373 irreducible k-points) on 4 vCPUs (Intel Xeon), summing to 32 s.", "Together these used 4.6 vCPU-hours."]}}